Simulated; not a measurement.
{"formula": "Li2PbCl4", "space_group": "I-42d", "property": "spin–orbit splittings at the band edges", "method": {"name": "r²SCAN with spin–orbit coupling", "program": "dft", "known_error": "In our tests on 11 semiconductors with no atom heavier than tellurium, r²SCAN's split-off energies were typically 5% under the measured ones (in Carrier and Wei, arXiv:cond-mat/0403409), while its gaps are usually too narrow, and its spin splittings have had only one test against measurement (Sakano et al., arXiv:1205.3005)."}, "notes": ["The bands, and so the gap, were made self-consistent with spin–orbit coupling, with no atom moved.", "Coordinates of k are in the reciprocal axes of the conventional cell.", "The remaining notes are on the crystal's structure and ground state.", "Without spin–orbit coupling, the gap in r²SCAN of a halide of Tl or Pb is typically about 10% too narrow.", "With spin–orbit coupling a gap in r²SCAN is usually too narrow, so it needn't be nearer the real one than the gap without."], "values": {"r²SCAN_gap_without_the_coupling_eV": 3.76, "r²SCAN_gap_with_the_coupling_eV": 3.31, "valence_top_at": "near k = (0.46, 0.46, 0)", "conduction_bottom_at": "near k = (0.04, 0.04, 0)", "valence_spin_splitting_meV": 5, "conduction_spin_splitting_meV": 22, "conduction_spin_splitting_coefficient_α_eV_Å": 0.27}, "structure": {"cell": {"a": 9.168, "c": 7.803}, "sites": [["Li", "8d", 0.4342, 0.25, 0.125], ["Pb", "4a", 0, 0, 0], ["Cl", "16e", 0.0274, 0.6954, 0.9098]], "relaxed_in": "r²SCAN", "starting_structure": "a calculated one from the Alexandria database"}, "ground_state": {"method": "r²SCAN", "program": "dft", "energy_above_hull_meV_per_atom": 38, "magnetic_order": "none"}, "notes_on_the_results": {"notes": ["Without the coupling, neither edge is a threefold level that lies clear of the other bands, so no split-off energy is given.", "Spins at the valence edge: the band's two branches lie 4.5 meV apart. The edge lies 0.040 Å⁻¹ from the zone-boundary point k = (0.5, 0.5, 0), where time reversal makes them meet, and 9.0 meV higher than the band there. That is more than the splitting, so the edge has been moved by something else, and no linear coefficient describes it.", "Spins at the conduction edge: the band's two branches lie 22 meV apart. The edge lies 0.040 Å⁻¹ from Γ, where time reversal makes them meet, and 4.5 meV lower than the band there. Near Γ they part by 2αk, with a linear coefficient α of 0.27 eV Å across [0 0 1] and next to nothing along it. The spins turn the opposite way to k as k goes round the point, in Dresselhaus's pattern. Their component along any one axis makes up at most 50% of their squared length, with each direction of k weighted by its splitting squared. Rashba's pattern makes up 0% of the spins' squared length, with the same weights."]}, "run_times": {"this_property": ["r²SCAN+SOC single point with band energies (14 atoms, 3×3×3 k-mesh, with a search for the band edges over many further k-points): 22 s on 16 vCPUs (Intel Xeon)."]}}